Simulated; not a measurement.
{"formula": "Ba2Pd3Sn4Bi", "space_group": "P-4m2", "property": "Bader charges", "method": {"name": "r²SCAN, with Bader's analysis of the density", "program": "our DFT code", "known_error": "In our tests on over 100 crystals, our DFT code's and VASP's mean charges of an element differed by 0.01 e in the median, and by about 0.3 e at most, in perchlorates, where our DFT code's match a calculation with all the electrons."}, "notes": ["Sites are numbered by element in the order of the structure's list, and are given only where an element's atoms differ by 0.05 e or more.", "A Bader charge is not an oxidation state: in a salt it's usually smaller, and in an alloy it also counts how the atoms share the space.", "Our own script averages the atoms' charges, and gives any maximum of the density on a bond between two like atoms of a non-metal or metalloid to those atoms.", "Electrons between the atoms, as in an electride, count as an atom's unless the density has a maximum there.", "The values leave out spin–orbit coupling."], "values": {"mean_charges_e": {"Ba": 1.26, "Pd": -0.84, "Sn": 0.05, "Bi": -0.22}, "charges_of_unlike_sites_e": {"Pd1": -0.66, "Pd2": -0.92, "Sn1": 0.14, "Sn2": 0.16, "Sn3": -0.05}, "mean_basin_volumes_Å3": {"Ba": 27.2, "Pd": 25.0, "Sn": 26.1, "Bi": 30.7}}, "structure": {"cell": {"a": 4.808, "c": 11.439}, "sites": [["Ba", "2g", 0, 0.5, 0.2593], ["Pd", "1a", 0, 0, 0], ["Pd", "2g", 0, 0.5, 0.6154], ["Sn", "1c", 0.5, 0.5, 0.5], ["Sn", "1d", 0, 0, 0.5], ["Sn", "2g", 0, 0.5, 0.8478], ["Bi", "1b", 0.5, 0.5, 0]], "relaxed_in": "r²SCAN", "starting_structure": "a calculated one from the Alexandria database"}, "ground_state": {"method": "r²SCAN", "program": "our DFT code", "energy_above_hull_meV_per_atom": 105, "magnetic_order": "none"}, "run_times": {"this_property": ["Our DFT code, r²SCAN single point with Bader charges (10 atoms, 300 k-points): 43 s on 4 vCPUs (AMD EPYC)."]}}